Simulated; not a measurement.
{"formula": "NiIr", "space_group": "P4/mmm", "property": "Mössbauer parameters", "of": {"nucleus": "193Ir"}, "method": {"name": "r²SCAN", "program": "dft", "known_error": "These runs use the DFT code's usual PAW data, as the ground state did."}, "notes": ["The hyperfine field rests on the calculated magnetic order, leaves out its orbital and dipolar parts, which can be as large, and isn't given as a value. It has hardly been tested at this nucleus, and may be several times off.", "Spin–orbit coupling is left out, which can move the gradients at and beside Ir. In our tests it moved some heavy elements' by next to nothing, and Bi's in Bi₂Se₃ by over half.", "The gradients are those of the magnetic state, whose order, uneven filling of the orbitals or slight distortion can give a site a gradient or an asymmetry that the structure's symmetry forbids."], "caution": "The crystal's structure or ground state is in some doubt; see the notes after the results.", "structure": {"cell": {"a": 2.653, "c": 3.541}, "sites": [["Ni", "1a", 0, 0, 0], ["Ir", "1d", 0.5, 0.5, 0.5]], "relaxed_in": "r²SCAN", "starting_structure": "a calculated one from the Alexandria database"}, "values": {"sites": {"Ir": {"isomer_shift_mm_per_s": 0.61, "quadrupole_splitting_mm_per_s": 1.09, "Vzz_1e21_V_per_m2": 7.06, "asymmetry": 0, "Vzz_axis": "along c", "contact_hyperfine_field_T": null}}}, "ground_state": {"method": "r²SCAN", "program": "dft", "energy_above_hull_meV_per_atom": 71, "magnetic_order": "antiferromagnetic"}, "notes_on_the_results": {"notes": ["The parameters are for atoms at rest. Velocities are for the γ ray of 73 keV. The splitting has the sign of eQVzz, for the ground level's tabulated quadrupole moment Q of +751 mb (Stone, IAEA, INDC(NDS)-0833, 2021).", "At Ir the calculation gives a contact hyperfine field of zero.", "By Löwdin's projections in the DFT code, Ir's d orbitals hold 7.99 electrons, and dxy + dx²−y² − (dxz + dyz)/2 − dz² is −0.09, with z along the axis of Vzz. These counts move charge from anions to cations, so they compare only between sites with like neighbours, and to about 0.03 electron. A positive imbalance makes Vzz more positive, but uneven p orbitals, which aren't counted, often outweigh it.", "The isomer shift is against Ir metal, from the density at the nucleus by a straight line that is fitted to the measured shifts of 7 sites. So few sites make the known error itself unsure, and five of them are complex ions, which we calculated in salts of our own choice.", "The remaining notes are on the crystal's structure and ground state.", "The crystal lies 71 meV per atom above another structure of this formula, one from Alexandria in space group I4_1/amd.", "DFT often gives a metal weak moments that the real one lacks, so this one's may not be real.", "Spin–orbit coupling takes the ground state's largest spin moment from 0.54 to 0.37 μB."]}, "run_times": {"this_property": ["r²SCAN single point with electric field gradients (4 atoms, 21,296 k-points, spin-polarised): 2.4 min on 16 vCPUs (Intel Xeon).", "r²SCAN single point with electric field gradients on a coarser k-mesh as a check (4 atoms, 8,192 k-points, spin-polarised): 1.8 min on 4 vCPUs (Intel Xeon).", "r²SCAN single point (4 atoms, 4,500 k-points, spin-polarised): 57 s on 4 vCPUs (AMD EPYC).", "Together these used 48 vCPU-minutes."]}}